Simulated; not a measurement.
{"material": "amorphous Sr₀.₆Si₀.₄O₁.₄ on 4H-SiC", "family": "amorphous insulators on GaN and silicon carbide", "design": {"channel": "4H-SiC", "host": "Sr", "guest": "Si", "share": 0.4, "nitrogen": 0}, "what": "one periodic stack of amorphous Sr₀.₆Si₀.₄O₁.₄ and 4H-SiC(0001), with two interfaces", "formula": "Sr25C120H24O71Si137", "method": "Quenched from the melt with the learned potential PET-MAD, and partly relaxed in r²SCAN with the channel's inner planes held. The barriers use this stack's line-up, HSE06 edges for the channel, and dielectric-dependent PBE0 edges for the vibrating glass. The channel is two mirrored halves, whose backs are capped with hydrogen and face each other across a gap.", "check_against_measurements": {"summary": "Barriers for holes were compared with 18 photoemission values from three groups, mostly of simple oxides on GaN. A change of insulator within one group's values was 0.63 eV off, against 1.03 eV for predicting no change, but among the metal oxides alone it was hardly better than predicting no change. Barriers for electrons failed the same check (1.6 eV off, no better than no change), and oxynitrides, the interface's own dipole and the other properties are unchecked.", "properties": {"barrier for holes": {"bar": "missed, with an error in a change of 0.63 eV, where 0.5 was allowed and predicting no change gives 1.03", "least_change_taken_as_resolved": "0.65 eV"}}, "failed": {"barrier for electrons": "an error in a change of 1.63 eV, against a bar of 0.50 and 1.60 for predicting no change"}}, "known_limit": "Against 12 measured cases on GaN and SiC, ten of this method's conduction edges were within about 0.8 eV, as often high as low. MgO's was about 3 eV too low, and that of an oxide of Al and Ti 1.5 eV too high. So a change in the barrier for electrons between insulators was no better than predicting none.", "caveats": ["By our own rule, a cell is partly crystallised if its cations' strongest Bragg peak is over half a perfect crystal's. Glassy ones have 0.15 to 0.4 of it, and some lie between.", "The hybrid's gaps of these glasses can miss those of real films by about 2 eV either way. Silica's is 9.9 eV against a measured 8.9 (Afanas'ev and Stesmans, 2000), and MgO's barriers on GaN are 2.3 eV for holes and 0.1 for electrons, against a measured 1.2 and 2.8 (Supardan and colleagues, 2019)."], "quench_ps": 13.8, "partly_crystallised": false, "strongest_bragg_peak_of_the_cations": 0.239, "barriers_ev": {"electrons": 1.706, "holes": 1.516}, "r2scan_gap_at_one_k_point_ev": 1.94, "largest_force_left_ev_angstrom": 0.11, "structure_from_learned_potential": {"lattice_angstrom": [[9.228, 5.328, 0.0], [-9.228, 5.328, 0.0], [0.0, 0.0, 47.806]], "sites_fractional": [["Si", 0.9947, 0.5008, 0.5734], ["Si", 0.1646, 0.8352, 0.5726], ["Si", 0.0019, 0.0045, 0.572], ["Si", 0.1642, 0.3359, 0.5715], ["Si", 0.334, 0.6669, 0.5724], ["Si", 0.3315, 0.1714, 0.5711], ["Si", 0.499, 0.503, 0.5728], ["Si", 0.6644, 0.8339, 0.5724], ["Si", 0.4915, 0.9988, 0.575], ["Si", 0.667, 0.3369, 0.5731], ["Si", 0.8314, 0.6671, 0.5717], ["Si", 0.8305, 0.1632, 0.577], ["C", 0.1655, 0.6668, 0.561], ["C", 0.3307, 0.0026, 0.5598], ["C", 0.165, 0.1696, 0.5582], ["C", 0.3325, 0.5008, 0.5593], ["C", 0.4986, 0.8366, 0.5602], ["C", 0.5006, 0.3369, 0.5603], ["C", 0.6649, 0.6679, 0.5595], ["C", 0.8322, 0.9995, 0.5607], ["C", 0.663, 0.1655, 0.5625], ["C", 0.8316, 0.501, 0.5587], ["C", 0.9987, 0.8353, 0.5602], ["C", 0.9953, 0.3335, 0.5612], ["Si", 0.1663, 0.6663, 0.5208], ["Si", 0.3332, 0.0004, 0.5204], ["Si", 0.1661, 0.167, 0.5196], ["Si", 0.3332, 0.5001, 0.5201], ["Si", 0.4999, 0.8345, 0.5206], ["Si", 0.5005, 0.3343, 0.5204], ["Si", 0.6663, 0.6668, 0.5202], ["Si", 0.833, 0.0001, 0.5208], ["Si", 0.6661, 0.1661, 0.5217], ["Si", 0.833, 0.4997, 0.52], ["Si", 0.9998, 0.8338, 0.5204], ["Si", 0.9984, 0.333, 0.5211], ["C", 0.1667, 0.5, 0.5075], ["C", 0.3333, 0.8333, 0.5075], ["C", 0.1667, 1.0, 0.5075], ["C", 0.3333, 0.3333, 0.5075], ["C", 0.5, 0.6667, 0.5075], ["C", 0.5, 0.1667, 0.5075], ["C", 0.6667, 0.5, 0.5075], ["C", 0.8333, 0.8333, 0.5075], ["C", 0.6667, 1.0, 0.5075], ["C", 0.8333, 0.3333, 0.5075], ["C", 0.0, 0.6667, 0.5075], ["C", 0.0, 0.1667, 0.5075], ["Si", 0.1667, 0.5, 0.4679], ["Si", 0.3333, 0.8333, 0.4679], ["Si", 0.1667, 1.0, 0.4679], ["Si", 0.3333, 0.3333, 0.4679], ["Si", 0.5, 0.6667, 0.4679], ["Si", 0.5, 0.1667, 0.4679], ["Si", 0.6667, 0.5, 0.4679], ["Si", 0.8333, 0.8333, 0.4679], ["Si", 0.6667, 1.0, 0.4679], ["Si", 0.8333, 0.3333, 0.4679], ["Si", 0.0, 0.6667, 0.4679], ["Si", 0.0, 0.1667, 0.4679], ["C", 0.1667, 0.6667, 0.4547], ["C", 0.3333, 0.0, 0.4547], ["C", 0.1667, 0.1667, 0.4547], ["C", 0.3333, 0.5, 0.4547], ["C", 0.5, 0.8333, 0.4547], ["C", 0.5, 0.3333, 0.4547], ["C", 0.6667, 0.6667, 0.4547], ["C", 0.8333, 0.0, 0.4547], ["C", 0.6667, 0.1667, 0.4547], ["C", 0.8333, 0.5, 0.4547], ["C", 0.0, 0.8333, 0.4547], ["C", 0.0, 0.3333, 0.4547], ["Si", 0.1667, 0.6667, 0.4152], ["Si", 0.3333, 0.0, 0.4152], ["Si", 0.1667, 0.1667, 0.4152], ["Si", 0.3333, 0.5, 0.4152], ["Si", 0.5, 0.8333, 0.4152], ["Si", 0.5, 0.3333, 0.4152], ["Si", 0.6667, 0.6667, 0.4152], ["Si", 0.8333, 0.0, 0.4152], ["Si", 0.6667, 0.1667, 0.4152], ["Si", 0.8333, 0.5, 0.4152], ["Si", 0.0, 0.8333, 0.4152], ["Si", 0.0, 0.3333, 0.4152], ["C", 1.0, 0.5, 0.4022], ["C", 0.1667, 0.8333, 0.4022], ["C", 0.0, 0.0, 0.4022], ["C", 0.1667, 0.3333, 0.4022], ["C", 0.3333, 0.6667, 0.4022], ["C", 0.3333, 0.1667, 0.4022], ["C", 0.5, 0.5, 0.4022], ["C", 0.6667, 0.8333, 0.4022], ["C", 0.5, 1.0, 0.4022], ["C", 0.6667, 0.3333, 0.4022], ["C", 0.8333, 0.6667, 0.4022], ["C", 0.8333, 0.1667, 0.4022], ["Si", 1.0, 0.5, 0.3626], ["Si", 0.1667, 0.8333, 0.3626], ["Si", 0.0, 0.0, 0.3626], ["Si", 0.1667, 0.3333, 0.3626], ["Si", 0.3333, 0.6667, 0.3626], ["Si", 0.3333, 0.1667, 0.3626], ["Si", 0.5, 0.5, 0.3626], ["Si", 0.6667, 0.8333, 0.3626], ["Si", 0.5, 1.0, 0.3626], ["Si", 0.6667, 0.3333, 0.3626], ["Si", 0.8333, 0.6667, 0.3626], ["Si", 0.8333, 0.1667, 0.3626], ["C", 0.1667, 0.6667, 0.3494], ["C", 0.3333, 0.0, 0.3494], ["C", 0.1667, 0.1667, 0.3494], ["C", 0.3333, 0.5, 0.3494], ["C", 0.5, 0.8333, 0.3494], ["C", 0.5, 0.3333, 0.3494], ["C", 0.6667, 0.6667, 0.3494], ["C", 0.8333, 0.0, 0.3494], ["C", 0.6667, 0.1667, 0.3494], ["C", 0.8333, 0.5, 0.3494], ["C", 0.0, 0.8333, 0.3494], ["C", 0.0, 0.3333, 0.3494], ["H", 0.1667, 0.6667, 0.327], ["H", 0.3333, 0.0, 0.327], ["H", 0.1667, 0.1667, 0.327], ["H", 0.3333, 0.5, 0.327], ["H", 0.5, 0.8333, 0.327], ["H", 0.5, 0.3333, 0.327], ["H", 0.6667, 0.6667, 0.327], ["H", 0.8333, 0.0, 0.327], ["H", 0.6667, 0.1667, 0.327], ["H", 0.8333, 0.5, 0.327], ["H", 0.0, 0.8333, 0.327], ["H", 0.0, 0.3333, 0.327], ["Si", 0.0038, 0.5083, 0.9986], ["Si", 0.1682, 0.8339, 0.0076], ["Si", 0.9993, 0.0039, 0.0002], ["Si", 0.1663, 0.3351, 0.001], ["Si", 0.3391, 0.6659, 0.9997], ["Si", 0.3294, 0.1686, 0.0015], ["Si", 0.5038, 0.5007, 0.9993], ["Si", 0.668, 0.8395, 0.9977], ["Si", 0.4999, 0.0021, 0.9978], ["Si", 0.6678, 0.3303, 0.9984], ["Si", 0.829, 0.6607, 0.9991], ["Si", 0.8357, 0.1723, 0.9969], ["C", 0.1725, 0.6697, 0.0138], ["C", 0.3335, 0.0033, 0.0135], ["C", 0.1641, 0.1672, 0.0146], ["C", 0.3367, 0.4988, 0.013], ["C", 0.5019, 0.8362, 0.0122], ["C", 0.5, 0.3331, 0.0125], ["C", 0.6673, 0.6698, 0.012], ["C", 0.8337, 0.0024, 0.0121], ["C", 0.6664, 0.1652, 0.0124], ["C", 0.8331, 0.5, 0.0129], ["C", 0.9977, 0.8321, 0.0114], ["C", 0.0021, 0.3392, 0.0124], ["Si", 0.1677, 0.6663, 0.0534], ["Si", 0.3346, 0.0012, 0.0535], ["Si", 0.1659, 0.1673, 0.0534], ["Si", 0.3343, 0.4997, 0.0526], ["Si", 0.5014, 0.8345, 0.0519], ["Si", 0.5003, 0.3338, 0.0524], ["Si", 0.6662, 0.6671, 0.0521], ["Si", 0.8328, 0.001, 0.0519], ["Si", 0.6672, 0.1663, 0.0517], ["Si", 0.8327, 0.4991, 0.0522], ["Si", 0.9984, 0.8327, 0.053], ["Si", 0.9995, 0.334, 0.052], ["C", 0.1667, 0.5, 0.0657], ["C", 0.3333, 0.8333, 0.0657], ["C", 0.1667, 1.0, 0.0657], ["C", 0.3333, 0.3333, 0.0657], ["C", 0.5, 0.6667, 0.0657], ["C", 0.5, 0.1667, 0.0657], ["C", 0.6667, 0.5, 0.0657], ["C", 0.8333, 0.8333, 0.0657], ["C", 0.6667, 1.0, 0.0657], ["C", 0.8333, 0.3333, 0.0657], ["C", 0.0, 0.6667, 0.0657], ["C", 0.0, 0.1667, 0.0657], ["Si", 0.1667, 0.5, 0.1053], ["Si", 0.3333, 0.8333, 0.1053], ["Si", 0.1667, 1.0, 0.1053], ["Si", 0.3333, 0.3333, 0.1053], ["Si", 0.5, 0.6667, 0.1053], ["Si", 0.5, 0.1667, 0.1053], ["Si", 0.6667, 0.5, 0.1053], ["Si", 0.8333, 0.8333, 0.1053], ["Si", 0.6667, 1.0, 0.1053], ["Si", 0.8333, 0.3333, 0.1053], ["Si", 0.0, 0.6667, 0.1053], ["Si", 0.0, 0.1667, 0.1053], ["C", 0.1667, 0.6667, 0.1185], ["C", 0.3333, 0.0, 0.1185], ["C", 0.1667, 0.1667, 0.1185], ["C", 0.3333, 0.5, 0.1185], ["C", 0.5, 0.8333, 0.1185], ["C", 0.5, 0.3333, 0.1185], ["C", 0.6667, 0.6667, 0.1185], ["C", 0.8333, 0.0, 0.1185], ["C", 0.6667, 0.1667, 0.1185], ["C", 0.8333, 0.5, 0.1185], ["C", 0.0, 0.8333, 0.1185], ["C", 0.0, 0.3333, 0.1185], ["Si", 0.1667, 0.6667, 0.158], ["Si", 0.3333, 0.0, 0.158], ["Si", 0.1667, 0.1667, 0.158], ["Si", 0.3333, 0.5, 0.158], ["Si", 0.5, 0.8333, 0.158], ["Si", 0.5, 0.3333, 0.158], ["Si", 0.6667, 0.6667, 0.158], ["Si", 0.8333, 0.0, 0.158], ["Si", 0.6667, 0.1667, 0.158], ["Si", 0.8333, 0.5, 0.158], ["Si", 0.0, 0.8333, 0.158], ["Si", 0.0, 0.3333, 0.158], ["C", 1.0, 0.5, 0.1711], ["C", 0.1667, 0.8333, 0.1711], ["C", 0.0, 0.0, 0.1711], ["C", 0.1667, 0.3333, 0.1711], ["C", 0.3333, 0.6667, 0.1711], ["C", 0.3333, 0.1667, 0.1711], ["C", 0.5, 0.5, 0.1711], ["C", 0.6667, 0.8333, 0.1711], ["C", 0.5, 1.0, 0.1711], ["C", 0.6667, 0.3333, 0.1711], ["C", 0.8333, 0.6667, 0.1711], ["C", 0.8333, 0.1667, 0.1711], ["Si", 1.0, 0.5, 0.2107], ["Si", 0.1667, 0.8333, 0.2107], ["Si", 0.0, 0.0, 0.2107], ["Si", 0.1667, 0.3333, 0.2107], ["Si", 0.3333, 0.6667, 0.2107], ["Si", 0.3333, 0.1667, 0.2107], ["Si", 0.5, 0.5, 0.2107], ["Si", 0.6667, 0.8333, 0.2107], ["Si", 0.5, 1.0, 0.2107], ["Si", 0.6667, 0.3333, 0.2107], ["Si", 0.8333, 0.6667, 0.2107], ["Si", 0.8333, 0.1667, 0.2107], ["C", 0.1667, 0.6667, 0.2239], ["C", 0.3333, 0.0, 0.2239], ["C", 0.1667, 0.1667, 0.2239], ["C", 0.3333, 0.5, 0.2239], ["C", 0.5, 0.8333, 0.2239], ["C", 0.5, 0.3333, 0.2239], ["C", 0.6667, 0.6667, 0.2239], ["C", 0.8333, 0.0, 0.2239], ["C", 0.6667, 0.1667, 0.2239], ["C", 0.8333, 0.5, 0.2239], ["C", 0.0, 0.8333, 0.2239], ["C", 0.0, 0.3333, 0.2239], ["H", 0.1667, 0.6667, 0.2462], ["H", 0.3333, 0.0, 0.2462], ["H", 0.1667, 0.1667, 0.2462], ["H", 0.3333, 0.5, 0.2462], ["H", 0.5, 0.8333, 0.2462], ["H", 0.5, 0.3333, 0.2462], ["H", 0.6667, 0.6667, 0.2462], ["H", 0.8333, 0.0, 0.2462], ["H", 0.6667, 0.1667, 0.2462], ["H", 0.8333, 0.5, 0.2462], ["H", 0.0, 0.8333, 0.2462], ["H", 0.0, 0.3333, 0.2462], ["O", 0.1736, 0.3168, 0.9663], ["O", 0.7799, 0.9712, 0.91], ["Sr", 0.831, 0.3564, 0.842], ["Si", 0.8282, 0.5117, 0.6204], ["O", 0.5163, 0.688, 0.6533], ["O", 0.469, 0.0124, 0.7416], ["Sr", 0.8944, 0.7708, 0.7994], ["Sr", 0.1606, 0.3223, 0.6986], ["Sr", 0.5901, 0.4015, 0.7977], ["Si", 0.1749, 0.1842, 0.6176], ["Si", 0.4113, 0.2617, 0.8507], ["O", 0.7021, 0.068, 0.8387], ["Sr", 0.0479, 0.623, 0.6786], ["O", 0.8127, 0.5122, 0.6529], ["O", 0.0318, 0.0388, 0.8166], ["O", 0.6728, 0.8479, 0.9634], ["O", 0.6643, 0.3305, 0.9651], ["O", 0.5019, 0.7939, 0.9161], ["O", 0.3521, 0.9616, 0.8988], ["O", 0.2982, 0.1253, 0.7958], ["O", 0.6669, 0.689, 0.9223], ["Sr", 0.1436, 0.8142, 0.8749], ["O", 0.1553, 0.8717, 0.8236], ["O", 0.6379, 0.6795, 0.8155], ["Si", 0.3026, 0.8993, 0.6288], ["Si", 0.4786, 0.6288, 0.6868], ["Si", 0.1312, 0.5026, 0.8801], ["O", 0.0198, 0.021, 0.9658], ["O", 0.584, 0.3041, 0.7449], ["O", 0.1916, 0.8218, 0.7141], ["O", 0.9098, 0.6197, 0.7245], ["O", 0.32, 0.1875, 0.6053], ["O", 0.3015, 0.161, 0.967], ["Sr", 0.427, 0.9638, 0.6895], ["Sr", 0.2865, 0.793, 0.9379], ["Si", 0.4978, 0.6674, 0.6204], ["O", 0.4999, 0.5242, 0.6076], ["O", 0.3561, 0.6638, 0.6065], ["O", 0.031, 0.8633, 0.7532], ["Sr", 0.8335, 0.9791, 0.6457], ["Sr", 0.8805, 0.3701, 0.9328], ["Si", 0.6599, 0.84, 0.9288], ["O", 0.2475, 0.1137, 0.8521], ["O", 0.6444, 0.8105, 0.6071], ["O", 0.302, 0.142, 0.6938], ["O", 0.1324, 0.5869, 0.9087], ["O", 0.8294, 0.1422, 0.6097], ["O", 0.831, 0.6541, 0.6058], ["Sr", 0.5305, 0.6013, 0.8607], ["Sr", 0.4845, 0.0098, 0.8119], ["O", 0.8517, 0.5288, 0.7991], ["O", 0.0996, 0.5871, 0.8548], ["Sr", 0.2665, 0.0847, 0.7436], ["O", 0.1698, 0.324, 0.6059], ["O", 0.2839, 0.5043, 0.8777], ["O", 0.6641, 0.4596, 0.9213], ["O", 0.0314, 0.0322, 0.6066], ["Sr", 0.5976, 0.0196, 0.8847], ["Sr", 0.9081, 0.4205, 0.7586], ["O", 0.4889, 0.4813, 0.6879], ["Si", 0.063, 0.7453, 0.7378], ["O", 0.3192, 0.597, 0.6967], ["O", 0.5308, 0.2271, 0.8379], ["O", 0.8458, 0.1836, 0.964], ["Sr", 0.8821, 0.9654, 0.7279], ["Sr", 0.0022, 0.1239, 0.8839], ["Si", 0.6102, 0.1664, 0.7492], ["O", 0.8136, 0.6537, 0.9644], ["O", 0.1764, 0.1877, 0.6512], ["O", 0.6606, 0.1922, 0.6805], ["Sr", 0.8425, 0.0925, 0.7995], ["Sr", 0.3326, 0.5071, 0.9285], ["Sr", 0.2209, 0.3247, 0.7882], ["O", 0.4706, 0.9986, 0.9649], ["O", 0.1142, 0.1994, 0.7424], ["O", 0.6884, 0.2785, 0.8922], ["Si", 0.6509, 0.4062, 0.8885], ["O", 0.7521, 0.1836, 0.7309], ["O", 0.0228, 0.5444, 0.9661], ["O", 0.1679, 0.8385, 0.6067], ["O", 0.471, 0.3332, 0.8827], ["O", 0.1286, 0.6674, 0.7585], ["O", 0.3394, 0.6497, 0.9667], ["O", 0.6024, 0.754, 0.7064], ["O", 0.9922, 0.3363, 0.8811], ["Si", 0.5724, 0.713, 0.7875], ["O", 0.4931, 0.5618, 0.7683], ["O", 0.2906, 0.7888, 0.6519], ["O", 0.1786, 0.1833, 0.9205], ["O", 0.7174, 0.8401, 0.7706], ["O", 0.2994, 0.0283, 0.648], ["Si", 0.189, 0.0544, 0.6693], ["O", 0.449, 0.762, 0.7928], ["Sr", 0.649, 0.554, 0.7289], ["Si", 0.6725, 0.5754, 0.9444], ["Si", 0.8065, 0.221, 0.6969], ["O", 0.9702, 0.5064, 0.6076], ["O", 0.0239, 0.3598, 0.798], ["Si", 0.1819, 0.0366, 0.8204], ["Sr", 0.1391, 0.6238, 0.8071], ["O", 0.0254, 0.9334, 0.6739], ["O", 0.5222, 0.5052, 0.9637], ["O", 0.9528, 0.3787, 0.6978], ["O", 0.6809, 0.3661, 0.6074], ["O", 0.736, 0.5297, 0.8661], ["O", 0.4011, 0.3819, 0.8318], ["Si", 0.1588, 0.1657, 0.9532], ["Sr", 0.5485, 0.3228, 0.66], ["O", 0.8605, 0.1065, 0.6886], ["Sr", 0.4681, 0.1738, 0.9312], ["Sr", 0.379, 0.7419, 0.7418], ["O", 0.6673, 0.1781, 0.7812], ["O", 0.4533, 0.9795, 0.6091]]}, "structure_after_r2scan": {"lattice_angstrom": [[9.228, 5.328, 0.0], [-9.228, 5.328, 0.0], [0.0, 0.0, 47.806]], "sites_fractional": [["Si", 0.9963, 0.4995, 0.5734], ["Si", 0.1656, 0.833, 0.5729], ["Si", 0.0027, 0.0029, 0.5723], ["Si", 0.165, 0.3342, 0.572], ["Si", 0.3348, 0.665, 0.5726], ["Si", 0.3326, 0.1694, 0.5713], ["Si", 0.4993, 0.5011, 0.5729], ["Si", 0.6647, 0.8321, 0.5727], ["Si", 0.4925, 0.9973, 0.575], ["Si", 0.668, 0.3355, 0.5732], ["Si", 0.832, 0.6656, 0.5722], ["Si", 0.8308, 0.1617, 0.5772], ["C", 0.1667, 0.6655, 0.561], ["C", 0.3311, 0.0009, 0.5599], ["C", 0.166, 0.1682, 0.5584], ["C", 0.3324, 0.4988, 0.5594], ["C", 0.4992, 0.8352, 0.5603], ["C", 0.5012, 0.3352, 0.5604], ["C", 0.6659, 0.6665, 0.5597], ["C", 0.8328, 0.998, 0.561], ["C", 0.6636, 0.1645, 0.5625], ["C", 0.8326, 0.4999, 0.5588], ["C", 0.9994, 0.8337, 0.5605], ["C", 0.9965, 0.3323, 0.5614], ["Si", 0.1667, 0.666, 0.5209], ["Si", 0.3332, 0.0002, 0.5205], ["Si", 0.1663, 0.1668, 0.5198], ["Si", 0.3331, 0.4997, 0.5202], ["Si", 0.5, 0.8343, 0.5207], ["Si", 0.5005, 0.334, 0.5205], ["Si", 0.6665, 0.6665, 0.5204], ["Si", 0.8331, 0.9996, 0.5211], ["Si", 0.6661, 0.1658, 0.5218], ["Si", 0.8331, 0.4996, 0.5202], ["Si", 0.9998, 0.8335, 0.5206], ["Si", 0.9986, 0.3328, 0.5213], ["C", 0.1667, 0.5, 0.5075], ["C", 0.3333, 0.8333, 0.5075], ["C", 0.1667, 1.0, 0.5075], ["C", 0.3333, 0.3333, 0.5075], ["C", 0.5, 0.6667, 0.5075], ["C", 0.5, 0.1667, 0.5075], ["C", 0.6667, 0.5, 0.5075], ["C", 0.8333, 0.8333, 0.5075], ["C", 0.6667, 1.0, 0.5075], ["C", 0.8333, 0.3333, 0.5075], ["C", 0.0, 0.6667, 0.5075], ["C", 0.0, 0.1667, 0.5075], ["Si", 0.1667, 0.5, 0.4679], ["Si", 0.3333, 0.8333, 0.4679], ["Si", 0.1667, 1.0, 0.4679], ["Si", 0.3333, 0.3333, 0.4679], ["Si", 0.5, 0.6667, 0.4679], ["Si", 0.5, 0.1667, 0.4679], ["Si", 0.6667, 0.5, 0.4679], ["Si", 0.8333, 0.8333, 0.4679], ["Si", 0.6667, 1.0, 0.4679], ["Si", 0.8333, 0.3333, 0.4679], ["Si", 0.0, 0.6667, 0.4679], ["Si", 0.0, 0.1667, 0.4679], ["C", 0.1667, 0.6667, 0.4547], ["C", 0.3333, 0.0, 0.4547], ["C", 0.1667, 0.1667, 0.4547], ["C", 0.3333, 0.5, 0.4547], ["C", 0.5, 0.8333, 0.4547], ["C", 0.5, 0.3333, 0.4547], ["C", 0.6667, 0.6667, 0.4547], ["C", 0.8333, 0.0, 0.4547], ["C", 0.6667, 0.1667, 0.4547], ["C", 0.8333, 0.5, 0.4547], ["C", 0.0, 0.8333, 0.4547], ["C", 0.0, 0.3333, 0.4547], ["Si", 0.1667, 0.6667, 0.4152], ["Si", 0.3333, 0.0, 0.4152], ["Si", 0.1667, 0.1667, 0.4152], ["Si", 0.3333, 0.5, 0.4152], ["Si", 0.5, 0.8333, 0.4152], ["Si", 0.5, 0.3333, 0.4152], ["Si", 0.6667, 0.6667, 0.4152], ["Si", 0.8333, 0.0, 0.4152], ["Si", 0.6667, 0.1667, 0.4152], ["Si", 0.8333, 0.5, 0.4152], ["Si", 0.0, 0.8333, 0.4152], ["Si", 0.0, 0.3333, 0.4152], ["C", 1.0, 0.5, 0.4022], ["C", 0.1667, 0.8333, 0.4022], ["C", 0.0, 0.0, 0.4022], ["C", 0.1667, 0.3333, 0.4022], ["C", 0.3333, 0.6667, 0.4022], ["C", 0.3333, 0.1667, 0.4022], ["C", 0.5, 0.5, 0.4022], ["C", 0.6667, 0.8333, 0.4022], ["C", 0.5, 1.0, 0.4022], ["C", 0.6667, 0.3333, 0.4022], ["C", 0.8333, 0.6667, 0.4022], ["C", 0.8333, 0.1667, 0.4022], ["Si", 1.0, 0.5, 0.3626], ["Si", 0.1667, 0.8333, 0.3626], ["Si", 0.0, 0.0, 0.3626], ["Si", 0.1667, 0.3333, 0.3626], ["Si", 0.3333, 0.6667, 0.3626], ["Si", 0.3333, 0.1667, 0.3626], ["Si", 0.5, 0.5, 0.3626], ["Si", 0.6667, 0.8333, 0.3626], ["Si", 0.5, 1.0, 0.3626], ["Si", 0.6667, 0.3333, 0.3626], ["Si", 0.8333, 0.6667, 0.3626], ["Si", 0.8333, 0.1667, 0.3626], ["C", 0.1667, 0.6667, 0.3494], ["C", 0.3333, 0.0, 0.3494], ["C", 0.1667, 0.1667, 0.3494], ["C", 0.3333, 0.5, 0.3494], ["C", 0.5, 0.8333, 0.3494], ["C", 0.5, 0.3333, 0.3494], ["C", 0.6667, 0.6667, 0.3494], ["C", 0.8333, 0.0, 0.3494], ["C", 0.6667, 0.1667, 0.3494], ["C", 0.8333, 0.5, 0.3494], ["C", 0.0, 0.8333, 0.3494], ["C", 0.0, 0.3333, 0.3494], ["H", 0.1667, 0.6667, 0.327], ["H", 0.3333, 0.0, 0.327], ["H", 0.1667, 0.1667, 0.327], ["H", 0.3333, 0.5, 0.327], ["H", 0.5, 0.8333, 0.327], ["H", 0.5, 0.3333, 0.327], ["H", 0.6667, 0.6667, 0.327], ["H", 0.8333, 0.0, 0.327], ["H", 0.6667, 0.1667, 0.327], ["H", 0.8333, 0.5, 0.327], ["H", 0.0, 0.8333, 0.327], ["H", 0.0, 0.3333, 0.327], ["Si", 0.0033, 0.5066, 0.9988], ["Si", 0.1676, 0.8324, 0.008], ["Si", 0.9997, 0.0027, 0.0003], ["Si", 0.166, 0.3337, 0.0011], ["Si", 0.339, 0.6641, 0.9999], ["Si", 0.3297, 0.1676, 0.0017], ["Si", 0.5034, 0.4985, 0.9997], ["Si", 0.6684, 0.8373, 0.9981], ["Si", 0.4994, 0.0001, 0.9983], ["Si", 0.6682, 0.3295, 0.9987], ["Si", 0.8287, 0.6591, 0.9993], ["Si", 0.835, 0.1699, 0.9975], ["C", 0.1721, 0.6683, 0.0139], ["C", 0.333, 0.002, 0.0136], ["C", 0.1644, 0.1663, 0.0146], ["C", 0.3363, 0.4971, 0.0132], ["C", 0.5022, 0.8347, 0.0124], ["C", 0.5003, 0.3316, 0.0128], ["C", 0.6672, 0.6682, 0.0122], ["C", 0.834, 0.0007, 0.0123], ["C", 0.6662, 0.1641, 0.0126], ["C", 0.8334, 0.499, 0.0131], ["C", 0.9971, 0.8308, 0.0116], ["C", 0.0019, 0.3376, 0.0125], ["Si", 0.1678, 0.6663, 0.0534], ["Si", 0.3344, 0.0009, 0.0535], ["Si", 0.1659, 0.1672, 0.0533], ["Si", 0.3344, 0.4993, 0.0525], ["Si", 0.5015, 0.8342, 0.0519], ["Si", 0.5002, 0.3333, 0.0523], ["Si", 0.6661, 0.6666, 0.052], ["Si", 0.833, 0.0007, 0.0519], ["Si", 0.6671, 0.1659, 0.0517], ["Si", 0.8326, 0.4987, 0.0521], ["Si", 0.9982, 0.8324, 0.0531], ["Si", 0.9995, 0.3338, 0.0519], ["C", 0.1667, 0.5, 0.0657], ["C", 0.3333, 0.8333, 0.0657], ["C", 0.1667, 1.0, 0.0657], ["C", 0.3333, 0.3333, 0.0657], ["C", 0.5, 0.6667, 0.0657], ["C", 0.5, 0.1667, 0.0657], ["C", 0.6667, 0.5, 0.0657], ["C", 0.8333, 0.8333, 0.0657], ["C", 0.6667, 1.0, 0.0657], ["C", 0.8333, 0.3333, 0.0657], ["C", 0.0, 0.6667, 0.0657], ["C", 0.0, 0.1667, 0.0657], ["Si", 0.1667, 0.5, 0.1053], ["Si", 0.3333, 0.8333, 0.1053], ["Si", 0.1667, 1.0, 0.1053], ["Si", 0.3333, 0.3333, 0.1053], ["Si", 0.5, 0.6667, 0.1053], ["Si", 0.5, 0.1667, 0.1053], ["Si", 0.6667, 0.5, 0.1053], ["Si", 0.8333, 0.8333, 0.1053], ["Si", 0.6667, 1.0, 0.1053], ["Si", 0.8333, 0.3333, 0.1053], ["Si", 0.0, 0.6667, 0.1053], ["Si", 0.0, 0.1667, 0.1053], ["C", 0.1667, 0.6667, 0.1185], ["C", 0.3333, 0.0, 0.1185], ["C", 0.1667, 0.1667, 0.1185], ["C", 0.3333, 0.5, 0.1185], ["C", 0.5, 0.8333, 0.1185], ["C", 0.5, 0.3333, 0.1185], ["C", 0.6667, 0.6667, 0.1185], ["C", 0.8333, 0.0, 0.1185], ["C", 0.6667, 0.1667, 0.1185], ["C", 0.8333, 0.5, 0.1185], ["C", 0.0, 0.8333, 0.1185], ["C", 0.0, 0.3333, 0.1185], ["Si", 0.1667, 0.6667, 0.158], ["Si", 0.3333, 0.0, 0.158], ["Si", 0.1667, 0.1667, 0.158], ["Si", 0.3333, 0.5, 0.158], ["Si", 0.5, 0.8333, 0.158], ["Si", 0.5, 0.3333, 0.158], ["Si", 0.6667, 0.6667, 0.158], ["Si", 0.8333, 0.0, 0.158], ["Si", 0.6667, 0.1667, 0.158], ["Si", 0.8333, 0.5, 0.158], ["Si", 0.0, 0.8333, 0.158], ["Si", 0.0, 0.3333, 0.158], ["C", 1.0, 0.5, 0.1711], ["C", 0.1667, 0.8333, 0.1711], ["C", 0.0, 0.0, 0.1711], ["C", 0.1667, 0.3333, 0.1711], ["C", 0.3333, 0.6667, 0.1711], ["C", 0.3333, 0.1667, 0.1711], ["C", 0.5, 0.5, 0.1711], ["C", 0.6667, 0.8333, 0.1711], ["C", 0.5, 1.0, 0.1711], ["C", 0.6667, 0.3333, 0.1711], ["C", 0.8333, 0.6667, 0.1711], ["C", 0.8333, 0.1667, 0.1711], ["Si", 1.0, 0.5, 0.2107], ["Si", 0.1667, 0.8333, 0.2107], ["Si", 0.0, 0.0, 0.2107], ["Si", 0.1667, 0.3333, 0.2107], ["Si", 0.3333, 0.6667, 0.2107], ["Si", 0.3333, 0.1667, 0.2107], ["Si", 0.5, 0.5, 0.2107], ["Si", 0.6667, 0.8333, 0.2107], ["Si", 0.5, 1.0, 0.2107], ["Si", 0.6667, 0.3333, 0.2107], ["Si", 0.8333, 0.6667, 0.2107], ["Si", 0.8333, 0.1667, 0.2107], ["C", 0.1667, 0.6667, 0.2239], ["C", 0.3333, 0.0, 0.2239], ["C", 0.1667, 0.1667, 0.2239], ["C", 0.3333, 0.5, 0.2239], ["C", 0.5, 0.8333, 0.2239], ["C", 0.5, 0.3333, 0.2239], ["C", 0.6667, 0.6667, 0.2239], ["C", 0.8333, 0.0, 0.2239], ["C", 0.6667, 0.1667, 0.2239], ["C", 0.8333, 0.5, 0.2239], ["C", 0.0, 0.8333, 0.2239], ["C", 0.0, 0.3333, 0.2239], ["H", 0.1667, 0.6667, 0.2462], ["H", 0.3333, 0.0, 0.2462], ["H", 0.1667, 0.1667, 0.2462], ["H", 0.3333, 0.5, 0.2462], ["H", 0.5, 0.8333, 0.2462], ["H", 0.5, 0.3333, 0.2462], ["H", 0.6667, 0.6667, 0.2462], ["H", 0.8333, 0.0, 0.2462], ["H", 0.6667, 0.1667, 0.2462], ["H", 0.8333, 0.5, 0.2462], ["H", 0.0, 0.8333, 0.2462], ["H", 0.0, 0.3333, 0.2462], ["O", 0.173, 0.3148, 0.9664], ["O", 0.7826, 0.9609, 0.9105], ["Sr", 0.8366, 0.3406, 0.8421], ["Si", 0.8324, 0.5098, 0.6205], ["O", 0.5176, 0.6786, 0.6535], ["O", 0.4723, 0.9892, 0.7425], ["Sr", 0.9024, 0.7497, 0.7985], ["Sr", 0.1629, 0.3025, 0.7002], ["Sr", 0.5959, 0.3796, 0.7972], ["Si", 0.1778, 0.1814, 0.618], ["Si", 0.4184, 0.2425, 0.8508], ["O", 0.711, 0.0513, 0.8393], ["Sr", 0.0582, 0.5984, 0.6781], ["O", 0.8198, 0.5057, 0.6532], ["O", 0.039, 0.0159, 0.8167], ["O", 0.6756, 0.8445, 0.964], ["O", 0.6668, 0.3322, 0.9654], ["O", 0.5025, 0.792, 0.9179], ["O", 0.3533, 0.9554, 0.8995], ["O", 0.3077, 0.1091, 0.7958], ["O", 0.6618, 0.6793, 0.9234], ["Sr", 0.1475, 0.8013, 0.8746], ["O", 0.1687, 0.8542, 0.823], ["O", 0.6471, 0.6552, 0.8146], ["Si", 0.3058, 0.8936, 0.6288], ["Si", 0.4817, 0.6094, 0.6863], ["Si", 0.1363, 0.4943, 0.8799], ["O", 0.023, 0.0194, 0.9659], ["O", 0.5819, 0.2793, 0.7461], ["O", 0.1948, 0.8009, 0.7133], ["O", 0.9155, 0.5953, 0.7243], ["O", 0.3224, 0.1847, 0.6057], ["O", 0.3039, 0.1617, 0.9671], ["Sr", 0.4268, 0.9529, 0.6901], ["Sr", 0.284, 0.7893, 0.9385], ["Si", 0.4987, 0.6632, 0.6206], ["O", 0.5001, 0.5207, 0.6076], ["O", 0.3574, 0.6611, 0.6068], ["O", 0.0368, 0.839, 0.753], ["Sr", 0.8357, 0.9739, 0.645], ["Sr", 0.8886, 0.3639, 0.9329], ["Si", 0.6605, 0.8333, 0.9296], ["O", 0.2553, 0.0942, 0.8519], ["O", 0.6446, 0.8074, 0.6075], ["O", 0.3027, 0.1302, 0.6946], ["O", 0.1381, 0.5808, 0.9084], ["O", 0.8287, 0.1408, 0.61], ["O", 0.8326, 0.6516, 0.6064], ["Sr", 0.5348, 0.5828, 0.8592], ["Sr", 0.4926, 0.9884, 0.8122], ["O", 0.8587, 0.507, 0.7987], ["O", 0.0978, 0.572, 0.8545], ["Sr", 0.2687, 0.0622, 0.7442], ["O", 0.1712, 0.3205, 0.6064], ["O", 0.2928, 0.504, 0.8772], ["O", 0.6668, 0.4542, 0.9212], ["O", 0.0335, 0.0299, 0.6071], ["Sr", 0.5978, 0.0082, 0.8851], ["Sr", 0.9163, 0.3985, 0.7588], ["O", 0.4946, 0.4634, 0.6859], ["Si", 0.0688, 0.7219, 0.7373], ["O", 0.3214, 0.5734, 0.6967], ["O", 0.5392, 0.2083, 0.8385], ["O", 0.8443, 0.1787, 0.9646], ["Sr", 0.8846, 0.9385, 0.7262], ["Sr", 0.0043, 0.1116, 0.8835], ["Si", 0.6129, 0.1446, 0.7499], ["O", 0.8134, 0.6501, 0.9646], ["O", 0.1806, 0.1817, 0.6516], ["O", 0.6636, 0.1786, 0.6806], ["Sr", 0.8499, 0.0722, 0.7993], ["Sr", 0.3363, 0.5088, 0.9283], ["Sr", 0.2297, 0.3069, 0.7881], ["O", 0.4679, 0.9956, 0.9654], ["O", 0.1152, 0.1765, 0.7438], ["O", 0.6948, 0.2689, 0.8936], ["Si", 0.6559, 0.395, 0.8888], ["O", 0.7536, 0.1668, 0.731], ["O", 0.0228, 0.542, 0.9663], ["O", 0.1702, 0.8343, 0.607], ["O", 0.4758, 0.317, 0.8826], ["O", 0.137, 0.6459, 0.7578], ["O", 0.3377, 0.6461, 0.9671], ["O", 0.6039, 0.7293, 0.707], ["O", 0.0009, 0.3271, 0.8822], ["Si", 0.5794, 0.6897, 0.7871], ["O", 0.5009, 0.54, 0.7676], ["O", 0.2976, 0.7834, 0.6516], ["O", 0.1806, 0.1834, 0.9206], ["O", 0.7222, 0.8206, 0.7705], ["O", 0.3007, 0.0201, 0.6484], ["Si", 0.1912, 0.0473, 0.6698], ["O", 0.4543, 0.7354, 0.7935], ["Sr", 0.6531, 0.5268, 0.7273], ["Si", 0.6716, 0.5657, 0.9449], ["Si", 0.8073, 0.2019, 0.6971], ["O", 0.9735, 0.5045, 0.6076], ["O", 0.0319, 0.3404, 0.7984], ["Si", 0.1911, 0.0174, 0.8201], ["Sr", 0.1491, 0.605, 0.8069], ["O", 0.0272, 0.9304, 0.6753], ["O", 0.5219, 0.4989, 0.9643], ["O", 0.9569, 0.357, 0.6981], ["O", 0.684, 0.3643, 0.6076], ["O", 0.7414, 0.5161, 0.866], ["O", 0.4067, 0.3617, 0.8318], ["Si", 0.1609, 0.1652, 0.9532], ["Sr", 0.5543, 0.3072, 0.6581], ["O", 0.8553, 0.0832, 0.6891], ["Sr", 0.4708, 0.1685, 0.9316], ["Sr", 0.3897, 0.7207, 0.7419], ["O", 0.6737, 0.1565, 0.7816], ["O", 0.4557, 0.978, 0.6092]]}, "definitions": "The barrier for holes is the channel's valence edge less the insulator's, and that for electrons is the insulator's conduction edge less the channel's. By our own rule, the glass's valence edge passes over one filled level for every 20 anions, which in oxides usually puts it 0.2 to 0.7 eV under the highest, and with nitrogen can put it further. Its conduction edge passes over up to as many empty levels that are spread over fewer than ten atoms.", "run_times": ["r²SCAN and HSE06 on the channel's crystal (8 atoms): 8 s on 16 vCPUs (Intel Xeon).", "melt, quench and vibrations of the glass with PET-MAD, 6 runs (108 atoms): 1,565 to 3,192 s each on 4 vCPUs (AMD EPYC).", "r²SCAN relaxation of the glass in the DFT code, 6 runs (108 atoms): 127 to 496 s each on 16 vCPUs (AMD EPYC, Intel Xeon).", "levels of the glass in the DFT code, once with HSE06 and twice with dielectric-dependent PBE0, 6 runs (108 atoms): 203 to 370 s each on 16 vCPUs (AMD EPYC, Intel Xeon).", "melt and quench of the insulator on the channel with PET-MAD, 10 runs (281 atoms): 1,185 to 1,636 s each on 16 vCPUs (AMD EPYC).", "r²SCAN relaxation of the stack in the DFT code, 10 runs (377 atoms): 220 to 976 s each on 16 vCPUs (Intel Xeon)."]}